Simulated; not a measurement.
{"formula": "RbCu2TaTe4", "space_group": "Ama2", "property": "Seebeck coefficient against doping and temperature", "of": {"carriers": "electrons"}, "method": {"name": "Boltzmann equation at a constant relaxation time, on HSE06's bands with spin–orbit coupling, as our own script fitted them to its levels and r²SCAN's", "program": "The DFT code and BoltzTraP2 26.3.1", "known_error": "In our only tests with gaps over 1 eV in r²SCAN, on three oxides and TiCoSb, whose gaps reach 2.2 eV, it fell short of all 14 measured coefficients, typically by a third. Our checks add no k-points between the lines that a note describes, so a value can occasionally be off by several times what they show, above all where many bands cross near an edge, as in a supercell."}, "notes": ["Each mass is that of one parabolic band with as many electrons and the same conductivity or Seebeck coefficient.", "The values without an axis are for grains of all orientations side by side.", "While one sign of carrier conducts, the coefficient depends on how the relaxation time changes with energy, and not on its length. The second set of values has scattering in proportion to the density of states, which in doped crystals missed measurements by more, nearly always falling short, and sometimes had the wrong sign.", "The highest power factor is sought among the dopings of 10¹⁷ to 10²¹ per cm³ that give the coefficient the carriers' own sign, and leave the Fermi level within 0.5 eV of the gap.", "Doping only moves the Fermi level in the static crystal's bands, which is crude at 10²¹ per cm³. Phonon drag and polarons are left out, and whether the crystal can be so doped or so heated isn't calculated.", "The remaining notes are on the crystal's structure and ground state.", "r²SCAN+rVV10 puts Cu's and Ag's filled d levels too high, so such a compound's gap is typically 0.6 to 1.1 eV too narrow, and can close."], "structure": {"cell": {"a": 8.153, "b": 20.351, "c": 5.95}, "sites": [["Rb", "4b", 0.25, 0.186, 0], ["Cu", "4a", 0, 0, 0.2538], ["Cu", "4b", 0.25, 0.396, 0.2438], ["Ta", "4b", 0.25, 0.3957, 0.7435], ["Te", "4b", 0.25, 0.2907, 0.491], ["Te", "4b", 0.25, 0.5018, 0.4845], ["Te", "8c", 0.0123, 0.1052, 0.4985]], "relaxed_in": "r²SCAN+rVV10", "starting_structure": "a calculated one from the Materials Project"}, "values": {"net_doping_per_cm3": [1e+18, 1e+19, 1e+20, 1e+21], "seebeck_coefficient_microvolt_per_K": {"300 K": [-613, -417, -235, -98], "600 K": [-720, -522, -326, -139], "900 K": [-757, -559, -361, -164]}, "seebeck_coefficient_with_scattering_by_density_of_states_microvolt_per_K": {"300 K": [-524, -326, -140, -67], "600 K": [-644, -446, -254, -106], "900 K": [-705, -508, -312, -133]}, "seebeck_coefficient_by_axis_microvolt_per_K": {"a": {"300 K": [-664, -468, -285, -115], "600 K": [-747, -549, -350, -148], "900 K": [-767, -569, -370, -165]}, "b": {"300 K": [-587, -390, -200, -48], "600 K": [-671, -472, -276, -90], "900 K": [-714, -516, -319, -128]}, "c": {"300 K": [-607, -411, -231, -104], "600 K": [-725, -527, -332, -148], "900 K": [-765, -567, -369, -174]}}, "conductivity_over_relaxation_time_1e18_per_ohm_m_s": {"300 K": [0.013, 0.13, 1.2, 10], "600 K": [0.01, 0.1, 1.0, 9.2], "900 K": [0.0088, 0.088, 0.87, 7.9]}, "conductivity_over_relaxation_time_by_axis_1e18_per_ohm_m_s": {"a": {"300 K": [0.0082, 0.082, 0.87, 10], "600 K": [0.0093, 0.093, 0.94, 9.5], "900 K": [0.0086, 0.085, 0.85, 8.1]}, "b": {"300 K": [0.011, 0.11, 1.1, 5.6], "600 K": [0.0066, 0.066, 0.63, 4.2], "900 K": [0.0045, 0.045, 0.43, 3.3]}, "c": {"300 K": [0.019, 0.19, 1.8, 15], "600 K": [0.015, 0.15, 1.5, 14], "900 K": [0.013, 0.13, 1.3, 12]}}, "undoped_seebeck_coefficient_microvolt_per_K": {"900 K": 485}, "undoped_seebeck_coefficient_with_scattering_by_density_of_states_microvolt_per_K": {"900 K": 778}, "undoped_seebeck_coefficient_by_axis_microvolt_per_K": {"a": {"900 K": 680}, "b": {"900 K": 470}, "c": {"900 K": 238}}, "undoped_conductivity_over_relaxation_time_1e18_per_ohm_m_s": {"900 K": 0.00024}, "undoped_conductivity_over_relaxation_time_by_axis_1e18_per_ohm_m_s": {"a": {"900 K": 0.00034}, "b": {"900 K": 0.00012}, "c": {"900 K": 0.00026}}, "undoped_carriers_of_each_sign_per_cm3": {"900 K": 7300000000000000.0}, "fermi_level_above_the_conduction_band_bottom_eV": {"300 K": [-0.11, -0.05, 0.01, 0.11], "600 K": [-0.3, -0.18, -0.06, 0.09], "900 K": [-0.51, -0.33, -0.15, 0.06]}, "conductivity_mass_in_electron_masses": {"300 K": [2.2, 2.2, 2.3, 2.7], "600 K": [2.7, 2.7, 2.7, 3.1], "900 K": [3.2, 3.2, 3.2, 3.6]}, "seebeck_mass_in_electron_masses": {"300 K": [2.5, 2.6, 2.8, 3.5], "600 K": [2.9, 2.9, 2.9, 2.7], "900 K": [2.6, 2.6, 2.6, 2.3]}, "highest_power_factor_over_relaxation_time_1e10_W_per_m_K2_s": {"300 K": 11, "600 K": 19, "900 K": 22}, "doping_at_that_power_factor_per_cm3": {"300 K": 6e+20, "600 K": 7e+20, "900 K": 8e+20}, "seebeck_coefficient_at_that_power_factor_microvolt_per_K": {"300 K": -127, "600 K": -173, "900 K": -187}, "gap_of_these_bands_eV": 1.7}, "ground_state": {"method": "r²SCAN+rVV10", "program": "dft", "energy_above_hull_meV_per_atom": 0, "magnetic_order": "none"}, "notes_on_the_results": {"notes": ["The bands are r²SCAN's, corrected by a fit to HSE06's own levels at 36 k-points. Near the edges the fit misses a point that is left out of it by about 5 meV, on average.", "The bands have a gap of 1.70 eV, against a gap of 1.30 eV in r²SCAN with spin–orbit coupling.", "Within 0.3 eV of their bottom, the conduction bands have minima at the zone-boundary point k = (0, 1, 0) (one valley), at a point near k = (0.06, 0.08, 0.47) (one valley, in one spin–orbit branch, 0.07 eV higher), at the zone-boundary point k = (0, 0.5, 0.5) (one valley, in one spin–orbit branch, 0.08 eV higher), at the zone-boundary point k = (0.5, 0, 0) (one valley, in one spin–orbit branch, 0.10 eV higher) and further off at other points. Here k is in the reciprocal axes of the conventional cell. Valleys with a barrier of under 15 meV between them count as one. Where the coupling parts the spins, a valley that is named for a point may lie beside it. Where two bands cross, the interpolation can make the crossing look like a valley.", "The sums count the calculated bands' states within 1.2 eV of the band edges, with BoltzTraP2's limit on the Fermi function's argument (fd._FD_XMAX) set to 60. For the second set, our script finds the mean squared velocity at each energy in bins of 0.005 meV, on up to eight randomly shifted k-meshes.", "BoltzTraP2 interpolated the bands from 620 k-points that symmetry leaves distinct, and misses further points near the edges by about 1 meV. The crystal's lattice planes lie up to 10.2 Å apart, so each k-point near a band edge was put on a line of 16 across the zone, at right angles to those planes. As a check, the sums were repeated with lines of half as many, and with a Fourier series that is smoother from one line to the next, each time with other random shifts. That changes the given tables of Seebeck coefficients and conductivities by 2% or less, with a coefficient's size taken as at least 86 μV/K and at most 500.", "The undoped values hang on the gap, and the coefficient above all on the assumption that electrons and holes have the same relaxation time. At 900 K they hold only for a perfect crystal, since a real one's defects can outnumber so few carriers. At 300 and 600 K so few carriers cross the gap that they aren't given."]}, "run_times": {"this_property": ["r²SCAN single point, 2 runs (16 atoms): 28 s (24 k-points) and 57 s (80 k-points) on 4 vCPUs (AMD EPYC).", "r²SCAN single point with band energies, 2 runs (16 atoms, 24 k-points): 35 s (bands at 55 k-points) and 37 s (bands at 64 k-points) on 16 vCPUs (AMD EPYC).", "r²SCAN+SOC single point with band energies, 16 runs (16 atoms, 24 k-points): from 24 s (bands at 6 k-points) to 6.1 min (bands at 55 k-points) on 16 vCPUs, summing to 34 min.", "Gaussian-process model of a hybrid's correction to the bands, 3 runs: 2 to 3 s each on 4 vCPUs (AMD EPYC), summing to 7 s.", "HSE06+SOC single point with band energies, 5 runs (16 atoms, 10 k-points, bands at 6 k-points, light settings): 3.3 to 8.1 min each on 32 vCPUs, summing to 28 min.", "BoltzTraP2, band interpolation and Boltzmann transport, 3 runs (16 atoms, 32 bands): from 29 s (620 irreducible k-points) to 31 s (335 irreducible k-points) on 4 vCPUs (AMD EPYC), summing to 90 s.", "BoltzTraP2, band interpolation and search for valleys (16 atoms, 32 bands, 180 irreducible k-points): 4 s on 4 vCPUs (AMD EPYC).", "Together these used 24 vCPU-hours."]}}